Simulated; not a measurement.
{"formula": "Fr2PoSe2", "space_group": "Cmc2_1", "property": "orbital make-up of the electronic states", "method": {"name": "r²SCAN+rVV10, with Löwdin's projections of the states", "program": "our DFT code", "known_error": "In our tests on 61 crystals, our DFT code and VASP agreed within 0.05 eV on a centre and 1 point on a share nine times in ten, but another choice of orbitals often changes a share by 10 to 60% of itself, and typically moves a centre by 0.1 eV, or by 0.3 for an early metal's d and 0.7 for a metal's p."}, "notes": ["Our DFT code projects the states on free atoms' orbitals, made orthogonal by Löwdin's method, and our own script averages over energy, so counts and shares are approximate.", "A shell's centre is the mean energy of the middle 80% of its filled states, over all its element's atoms, and its marks are the means around their 10% and 90% points. Its count includes its share of the bonds, so a formally empty shell has one too.", "Energies are from the valence-band top, and states are counted down to −17 eV. A shell may have gaps between its marks, so its centre is a mean and needn't be a level. Weight in a distant band can pull a mark far out, and the centre too.", "The shares of the highest filled and the lowest empty state are means over any states that are degenerate with them. Those within 0.3 eV can differ, since a flatter band nearby can outweigh that state.", "The rest of the states lies in shells that aren't named, such as most elements' outer s, or in no orbital, as between the atoms. Most metals' empty p shells aren't projected on, so their neighbours' counts and shares take in part of that weight.", "These states are calculated without spin–orbit coupling, which would split Po 6p and Se 4p.", "The remaining notes are on the crystal's structure and ground state.", "Nearly all the compounds of Fr and Po from which the hull is built are copies of like elements' compounds, so a missing competing phase is likelier than usual.", "Without spin–orbit coupling, the gap in r²SCAN+rVV10 of a compound of Pb, Bi or Po can be far wider than the real one, as it is in PbTe and Bi₂Te₃.", "With spin–orbit coupling a gap in r²SCAN+rVV10 is usually too narrow, so it needn't be nearer the real one than the gap without."], "values": {"filled_shells": {"Po 6p": {"electrons_per_atom": 3.8, "centre_eV": -2.84, "lower_mark_eV": null, "upper_mark_eV": -0.3}, "Se 4p": {"electrons_per_atom": 4.9, "centre_eV": -2.01, "lower_mark_eV": -4.4, "upper_mark_eV": -0.8}}, "shares_within_0.3_eV_of_the_valence_band_top_percent": {"Se 4p": 53, "Po 6p": 41, "the rest": 7}, "shares_within_0.3_eV_of_the_conduction_band_bottom_percent": {"Po 6p": 45, "Se 4p": 36, "the rest": 19}, "shares_of_the_highest_filled_state_percent": {"Se 4p": 60, "Po 6p": 31, "the rest": 10}, "shares_of_the_lowest_empty_state_percent": {"Po 6p": 44, "Se 4p": 35, "the rest": 21}}, "structure": {"cell": {"a": 5.229, "b": 22.118, "c": 7.517}, "sites": [["Fr", "4a", 0, 0.0243, 0], ["Fr", "4a", 0, 0.2015, 0.2561], ["Po", "4a", 0, 0.3756, 0.1453], ["Se", "4a", 0, 0.1656, 0.742], ["Se", "4a", 0, 0.4194, 0.8124]], "relaxed_in": "r²SCAN+rVV10", "starting_structure": "a guess, made by putting other elements into another crystal's structure, with its cell estimated from like compounds, by learned potentials and a fit to DFT's volumes"}, "ground_state": {"method": "r²SCAN+rVV10", "program": "our DFT code", "energy_above_hull_meV_per_atom": 16, "magnetic_order": "none"}, "notes_on_the_results": {"notes": ["Part of Po 6p lies far down, among the s bands, which pull its lower mark down to −6.8 eV, so that isn't given as a value."]}, "run_times": {"this_property": ["Our DFT code, r²SCAN+rVV10 single point with density of states (10 atoms, 144 k-points, 968-point k-mesh for the density of states): 6.1 min on 16 vCPUs (Intel Xeon)."]}}